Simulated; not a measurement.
{"material": "amorphous Hf₆₇La₃₃ oxynitride with 36% N", "nominal_atomic_percent": {"Hf": 26.22, "La": 12.92, "N": 21.91, "O": 38.95}, "how_its_cells_were_made": "The learned potential PET-MAD-S 1.6 cooled 6 melts of about 99 atoms (starting temperature 4300 to 4500 K) at 96 to 99 K/ps, with its pressure corrected to DFT's, to 45% of their starting temperature, and then to 300 K in a few ps. VASP, in r²SCAN+rVV10 without spin, then relaxed each glass's atoms and volume at 0 K. Springs kept the hot anions from pairing. So fast a quench leaves more disorder than a real glass has, and the composition may really crystallise or unmix.", "cell": "Number 1 of 6. One cell's values scatter about the glass's.", "atoms_in_the_cell": {"Hf": 25, "La": 13, "N": 21, "O": 38}, "structure": {"method": "A learned potential's quench, last relaxed in r²SCAN+rVV10 by our DFT code.", "cubic_cell_side_angstrom": 11.126, "positions_angstrom": {"Hf": [[9.88, 2.95, 5.7], [7.54, 2.7, 7.83], [9.28, 8.44, 4.54], [7.16, 1.75, 10.99], [3.94, 0.25, 4.12], [1.8, 6.43, 8.66], [6.15, 10.98, 8.33], [4.62, 2.36, 6.34], [7.47, 5.41, 10.37], [9.81, 5.67, 8.06], [7.71, 8.03, 7.33], [6.0, 8.7, 4.7], [0.73, 0.43, 5.19], [1.57, 3.41, 7.56], [3.0, 9.54, 6.48], [0.05, 6.12, 5.21], [5.16, 3.11, 2.54], [3.24, 0.34, 9.01], [10.17, 6.71, 0.26], [0.03, 0.66, 8.59], [8.76, 10.2, 9.95], [7.75, 8.65, 1.49], [0.0, 8.96, 7.15], [5.15, 10.55, 0.65], [5.71, 6.52, 1.84]], "La": [[7.12, 5.01, 5.35], [1.92, 3.46, 4.04], [9.99, 0.43, 1.92], [7.86, 0.54, 5.03], [4.79, 7.95, 9.71], [2.22, 5.57, 0.85], [2.29, 1.15, 1.2], [4.6, 4.07, 9.23], [10.65, 3.1, 10.83], [3.78, 6.23, 5.94], [2.11, 8.36, 3.15], [8.96, 4.39, 2.67], [1.06, 9.24, 10.73]], "N": [[0.59, 5.25, 7.19], [8.22, 3.05, 4.49], [6.8, 7.74, 3.16], [7.74, 9.28, 5.71], [1.54, 0.73, 9.98], [0.82, 2.29, 6.05], [9.7, 7.36, 6.8], [5.15, 0.73, 9.95], [8.14, 6.53, 0.92], [3.99, 8.42, 5.03], [6.98, 3.45, 9.81], [1.38, 10.76, 7.32], [7.19, 9.29, 8.85], [4.61, 2.26, 4.25], [5.84, 3.86, 7.12], [10.36, 9.82, 8.79], [1.87, 7.91, 7.19], [6.21, 4.79, 2.82], [5.84, 8.62, 0.66], [8.83, 4.25, 7.01], [6.35, 1.22, 6.86]], "O": [[0.17, 7.97, 4.41], [9.49, 8.82, 0.2], [2.59, 7.3, 10.33], [9.5, 5.1, 10.06], [3.85, 6.11, 8.27], [9.15, 1.49, 6.95], [3.75, 6.76, 2.1], [0.42, 2.28, 1.64], [6.18, 7.15, 6.31], [0.71, 7.5, 1.22], [9.95, 0.72, 10.52], [1.91, 5.96, 4.37], [5.49, 5.8, 10.89], [2.05, 4.51, 9.62], [5.71, 1.61, 1.31], [7.52, 10.78, 0.61], [8.58, 2.58, 1.04], [2.06, 1.2, 3.69], [3.34, 3.55, 1.82], [10.83, 4.31, 4.35], [3.79, 0.41, 6.13], [9.22, 6.38, 4.3], [3.85, 10.66, 2.18], [3.08, 3.9, 6.14], [11.09, 2.72, 8.61], [3.35, 2.25, 8.15], [10.4, 10.02, 5.6], [8.93, 9.62, 2.95], [5.86, 10.63, 4.08], [0.89, 10.41, 1.59], [10.23, 1.14, 4.2], [4.34, 9.83, 8.05], [7.71, 6.42, 8.71], [7.75, 0.87, 9.2], [10.92, 5.07, 1.17], [11.12, 6.99, 9.54], [3.48, 9.98, 10.65], [2.12, 10.12, 4.67]]}}, "density": {"method": "The volume that VASP's r²SCAN+rVV10 gave after the learned potential's quench.", "known_error": "It was 4% from the measured density (root mean square) in 45 oxide glasses and dense films.", "g_per_cm3": 8.64}, "thermal_conductivity": {"method": "Calculated by the harmonic theory of Allen and Feldman, in r²SCAN+rVV10 without spin, by our plane-wave PAW DFT code. That relaxed the cell's atoms again at its volume, to 0.003 eV/Å, and found its force constants by perturbation theory, at 500 eV and Γ. They were interpolated to 4×4×4 wavevectors, with the long-ranged forces of the Born charges. A mode's diffusivity sums its couplings to the others by the heat flux, and we gave that sum's delta function a Gaussian's standard deviation of 1 meV, which is four spacings of the lower half of the modes. The modes have Bose–Einstein statistics, and the structure is frozen at every temperature. Anharmonicity, the long free paths of sound waves, any electrons' heat and a film's interfaces are left out.", "known_error": "It usually reads low, and it failed its check on films. For about 55 bulk oxide glasses at room temperature, it gave a median 0.8 of the measured value, and 0.65 to 1.1 for eight in ten. About a quarter of those were measured as diffusivities, which we multiplied by our own heat capacities. For 19 oxide and nitride films the median was 0.8 too, but that range was 0.5 to 1.6, and it predicted the changes between one laboratory's films no better than assuming none. In–Zn and In–Ga–Zn oxides read 0.45 to 0.75, and no oxide of Hf or Zr could be checked. Other temperatures are nearly unchecked, and the cold values can be much lower still, as Si₃N₄'s was at 100 K.", "at_300_k_w_per_m_k": 0.777, "along_x_y_and_z_at_300_k_w_per_m_k": [0.813, 0.815, 0.703], "by_temperature_w_per_m_k": {"100 K": 0.411, "150 K": 0.548, "200 K": 0.651, "250 K": 0.725, "300 K": 0.777, "400 K": 0.841, "500 K": 0.876, "600 K": 0.897}}, "dielectric_response": {"method": "Perturbation theory in r²SCAN+rVV10 by our DFT code, on a shifted 2×2×2 mesh, with the ions' part from the harmonic modes at Γ. One soft mode can dominate that part in a cell.", "known_error": "These weren't themselves checked against measurements. In 356 oxide cells both constants were a median 2% above those of a method in VASP, whose static constant erred by about 25% against measured oxides. That one was 1.6 to 1.8 times too high for five of nine films with much La or Zr, and only 0.4 to 0.6 of the four highest measured constants, those of Nb₂O₅, SrTa₂O₆, LaLuO₃ and a bismuth borate.", "electronic_dielectric_constant": 5.42, "static_dielectric_constant": 23.8, "mean_born_charges_e": {"Hf": 4.64, "La": 4.3, "N": -3.28, "O": -2.71}}, "run_times": ["r²SCAN+rVV10 relaxation, perturbation theory with a field and Allen–Feldman sums in our DFT code (97 atoms): 935 s on 16 vCPUs (AMD EPYC)."]}